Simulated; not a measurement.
{"formula": "BiVSbO6", "space_group": "C2/c", "property": "effective masses", "method": {"name": "r²SCAN+U without spin–orbit coupling or phonons, as the bare bands' conductivity masses, averaged over each edge's carriers at 300 K", "program": "The DFT code and BoltzTraP2 26.3.1", "known_error": "We have no test on magnets, whose masses depend strongly on the functional and the U."}, "notes": ["A carrier's mass is the harmonic mean over directions.", "The distance to the next band is the least at one k-point, among the states within 0.1 eV of the edge.", "A density-of-states mass is that of one band with both spins which would hold as many carriers.", "Spin–orbit coupling on its heavy atoms can change the masses markedly.", "The moments are held in their order, which a real crystal may have lost at 300 K. Another order, even of nearly the same energy, can halve or double a heavy mass.", "These masses can depend strongly on the U, and with the same U two codes differed by a quarter in one of our tests. Real carriers in such a crystal may hop as small polarons, which are left out.", "Coordinates of k are in the reciprocal axes of the conventional cell.", "The remaining notes are on the crystal's structure and ground state.", "r²SCAN+U can choose the wrong magnetic order, or give one to a crystal that really has none.", "A U can give moments to a compound with one d electron that really has none, as it does the metal SrVO₃, and VO₂, whose ions really pair.", "With a U, an order of the d orbitals can distort a crystal far more than it really does."], "caution": "Some of these results are doubtful; see the notes after them.", "values": {"electron_mass_mₑ": 2.3, "electron_masses_by_direction_mₑ": {"at 31° from the normal to the bc plane": 1.3, "at 4° from [10−1]": 2.6, "along b": 8.5}, "electron_density_of_states_mass_mₑ": 3.4, "effective_density_of_conduction_states_at_300_K_per_cm3": 1.6e+20, "conduction_bottom_at": "zone-boundary point k = (0.5, 0.5, 0)", "distance_to_the_next_conduction_band_of_its_spin_eV": 0.0, "distance_to_the_conduction_bottom_of_the_other_spin_eV": 0.62, "hole_mass_mₑ": 1.6, "hole_masses_by_direction_mₑ": {"along b": 1.3, "at 16° from [10−1]": 1.4, "at 20° from [101]": 2.6}, "hole_density_of_states_mass_mₑ": 0.99, "effective_density_of_valence_states_at_300_K_per_cm3": 2.5e+19, "valence_top_at": "zone-boundary point k = (0, 1, 0)", "distance_to_the_next_valence_band_of_its_spin_eV": 0.25, "distance_to_the_valence_top_of_the_other_spin_eV": 0.75}, "structure": {"cell": {"a": 5.138, "b": 9.124, "c": 9.908, "beta": 91}, "sites": [["Bi", "4a", 0, 0, 0], ["V", "4e", 0, 0.3384, 0.25], ["Sb", "4e", 0, 0.664, 0.25], ["O", "8f", 0.1268, 0.496, 0.1409], ["O", "8f", 0.1817, 0.1845, 0.1403], ["O", "8f", 0.1931, 0.1852, 0.6437]], "relaxed_in": "r²SCAN+U (U = 1 eV on V)", "starting_structure": "a calculated one from the Alexandria database"}, "ground_state": {"method": "r²SCAN+U", "program": "dft", "energy_above_hull_meV_per_atom": 49, "magnetic_order": "ferromagnetic", "kind_of_order_is_decided_in_this_method": false}, "notes_on_the_results": {"notes": ["The gap of these bands, 0.81 eV, is well under HSE06's, 2.22, but HSE06 can overstate the gaps of such compounds, so either may be the nearer.", "The remaining notes are on the crystal's structure and ground state.", "The crystal's relaxation began in space group P-31c with 18 atoms in the primitive cell, and didn't keep that symmetry.", "The magnetic order is undecided, since the lowest states are too close to rank with confidence."]}, "run_times": {"this_property": ["r²SCAN+U single point with band energies, 5 runs (18 atoms, 160 k-points, spin-polarised): from 26 s (bands at 78 k-points) to 51 s (bands at 320 k-points) on 16 vCPUs (AMD EPYC), summing to 3.4 min.", "BoltzTraP2, band interpolation and Boltzmann transport (18 atoms, 6 bands, 601 irreducible k-points): 8 s on 4 vCPUs (AMD EPYC).", "Together these used 55 vCPU-minutes."]}}